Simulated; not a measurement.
{"formula": "C4H6FKN2O6S", "space_group": "P-1", "property": "large polarons", "method": {"name": "r²SCAN+rVV10, by Fröhlich's model and Feynman's solution of it, from the band masses, the Born charges and the vibrations at Γ, with the response to a field in r²SCAN", "program": "dft", "known_error": "In our tests on six simple semiconductors and halides, the electrons' coupling lay within 20% of the value that follows from measurements in five (listed by Devreese, arXiv:cond-mat/0004497) and was half of it in CuCl (whose measured phonon we took from memory), and holes, edges of d or f bands and compounds of Pb, Bi or Po weren't tested."}, "notes": ["Masses are in electron masses, at the polar phonons' energy from each band edge, and α is the Fröhlich coupling. The model leaves out short-range forces, which can trap a carrier whatever its α.", "Here k is in the reciprocal vectors of the cell that is given.", "The remaining notes are on the crystal's structure and ground state.", "The gap in r²SCAN+rVV10 is typically 20 to 30% too narrow, by our tests."], "caution": "Some of these results are doubtful; see the notes after them.", "values": {"electron_frohlich_coupling": null, "electron_polaron_binding_meV": null, "electron_polaron_mass_m_e": null, "hole_frohlich_coupling": 12.5, "hole_polaron_binding_meV": null, "hole_polaron_mass_m_e": null, "mean_longitudinal_polar_phonon_meV": 44}, "structure": {"cell": {"a": 6.538, "b": 8.307, "c": 8.831, "alpha": 70.78, "beta": 74.01, "gamma": 71.89}, "sites": [["K", "2i", 0.1731, 0.152, 0.4166], ["C", "2i", 0.3077, 0.2964, 0.903], ["C", "2i", 0.3754, 0.7169, 0.3336], ["C", "2i", 0.4779, 0.5452, 0.7688], ["C", "2i", 0.4817, 0.8176, 0.1688], ["O", "2i", 0.0485, 0.4835, 0.1934], ["O", "2i", 0.034, 0.7963, 0.116], ["O", "2i", 0.0709, 0.9323, 0.7344], ["O", "2i", 0.1856, 0.3344, 0.6261], ["O", "2i", 0.272, 0.7861, 0.4427], ["O", "2i", 0.4846, 0.6966, 0.7514], ["N", "2i", 0.3552, 0.4552, 0.8985], ["N", "2i", 0.3968, 0.5447, 0.3469], ["H", "2i", 0.0427, 0.0096, 0.8038], ["H", "2i", 0.2082, 0.848, 0.7556], ["H", "2i", 0.2452, 0.231, 1.029], ["H", "2i", 0.2571, 0.5182, 0.9835], ["H", "2i", 0.313, 0.4743, 0.4512], ["H", "2i", 0.365, 0.8585, 0.0871], ["S", "2i", 0.0824, 0.3416, 0.7947], ["F", "2i", 0.4832, 0.0337, 0.8145]], "relaxed_in": "r²SCAN+rVV10", "starting_structure": "a measured one from the Crystallography Open Database"}, "ground_state": {"method": "r²SCAN+rVV10", "program": "dft", "energy_above_hull_meV_per_atom": 135, "magnetic_order": "none"}, "notes_on_the_results": {"notes": ["ε∞ is 2.46 and ε₀ is 4.49, and 1/ε∞ − 1/ε₀, as a mean over directions, is 0.182. The longitudinal polar modes that screen most lie between 12 and 158 meV. One mean stands for them only roughly.", "Electrons, at the zone-boundary point k = (0, 0, 0.5): the conductivity mass is 9.9, and α uses ⟨√m⟩² = 13. Summed over the polar modes, α is 12.94, and with a mean phonon of 45 meV the length √(ħ/2mω) is 2.5 Å. The polaron is bound by 919 meV, and its mass is 17000. With the band's anisotropy, the coupling is taken to add to the polaron's mass as α = 17.72 would in a round band. By direction and band, the masses run from about 5.3 to 72 or more, so one mass stands for them only roughly. The polaron's binding and mass are unsure, since so strongly coupled a carrier may well trap itself and hop, which a large polaron's model doesn't describe. None of these numbers for the electrons counts as a value, since in r²SCAN+rVV10 another valley at a point near k = (0.17, 0.24, −0.24), or a flat stretch of the band, lies within 0.05 eV of their edge, and the model leaves that out.", "Holes, at a point near k = (−0.14, 0.44, 0.27): the conductivity mass is 9.9, and α uses ⟨√m⟩² = 12. Summed over the polar modes, α is 12.49, and with a mean phonon of 44 meV the length √(ħ/2mω) is 2.7 Å. The polaron is bound by 853 meV, and its mass is 4800. By direction and band, the masses run from about 6.2 to 22 or more, so one mass stands for them only roughly. The polaron's binding and mass count as no value, since so strongly coupled a carrier may well trap itself and hop, which a large polaron's model doesn't describe.", "The remaining notes are on the crystal's structure and ground state.", "Its volume ends 5% smaller than in the measured structure from which it began. The calculation leaves out thermal and zero-point expansion."]}, "run_times": {"this_property": ["r²SCAN+rVV10 finite-difference Γ-point phonons with their ground state (42 atoms, 24 k-points): 14 min on 16 vCPUs (Intel Xeon).", "r²SCAN DFPT permittivity and Born charges with their ground state (42 atoms, 24 k-points, further k-points of its own for the field's response): 20 s on 16 vCPUs (Intel Xeon).", "r²SCAN+rVV10 single point with band energies, 5 runs (42 atoms, 24 k-points): from 10 s (bands at 1 k-point) to 54 s (bands at 393 k-points) on 16 vCPUs (Intel Xeon), summing to 2.1 min.", "Together these used 4.3 vCPU-hours."]}}